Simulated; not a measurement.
{"formula": "Si3N4", "space_group": "P31c", "property": "point defect", "of": {"defect": "Mg on Si's site", "site": ["Si", "6c", 0.0863, 0.8329, 0.2921]}, "method": {"name": "HSE06 supercell at one k-point, with the atoms relaxed from where r²SCAN left them after a search in PBEsol, and corrected for its size, with r²SCAN's changes of energy in a larger supercell of 168 atoms", "program": "VASP 6.6.1, with our DFT code for the band gap and the permittivities, and pydefect 0.10.1 for the correction", "known_error": "This sort of defect wasn't checked systematically, but donors' levels deeper than 0.1 eV were 0.3 eV from measured ones on average, and anion vacancies' 0.5 eV; it binds localised holes less deeply than our study in r²SCAN, by up to 2 eV in the widest gaps; those tests had no larger supercell and no relaxation in the hybrid. This method failed a later check on impurities of many sorts, though it would have passed without the cases in Ge. It missed 11 of 52 measured levels, and we allowed at most a fifth. With each missed one put at a band edge, it was off by 17% of the gap on average, and a guess of mid-gap by 24%. That leaves out 54 more, which it hadn't settled or hadn't been run for. Of the 33 in hosts other than Ge it missed 2, and was off by 9%, against that guess's 24%."}, "notes": ["Only the nearest neighbours are listed, so longer bonds may be left out. An element's sites are numbered in the order in which the structure lists them.", "The remaining notes are on the crystal's structure and ground state.", "The gap in r²SCAN is typically 20 to 30% too narrow, by our tests."], "caution": "Some of these results are doubtful; see the notes after them.", "values": {"host_band_gap_eV": 6.13, "stable_charges": [0, -1, -2], "further_charges_may_be_stable": true, "transition_levels": [{"charges": "0/-1", "above_valence_band_eV": null, "below_conduction_band_eV": null}, {"charges": "-1/-2", "above_valence_band_eV": 1.52, "below_conduction_band_eV": 4.62}], "capture_of_a_carrier": {"charge_before": -1, "captures": "electron", "zero_phonon_line_eV": 4.62, "relaxation_energy_eV": 0.87, "mean_phonon_energy_meV": 94, "huang_rhys_factor": 9.3, "classical_barrier_to_nonradiative_capture_eV": 4.01, "emission_peak_if_radiative_eV": 3.75, "emission_width_at_300_K_eV": 0.69}}, "structure": {"cell": {"a": 7.752, "c": 5.62}, "sites": [["Si", "6c", 0.082, 0.5125, 0], ["Si", "6c", 0.0863, 0.8329, 0.2921], ["N", "2a", 0, 0, 0.2927], ["N", "2b", "1/3", "2/3", 0.9444], ["N", "6c", 0.0034, 0.6852, 0.0386], ["N", "6c", 0.0455, 0.3902, 0.2727]], "relaxed_in": "r²SCAN", "starting_structure": "a calculated one from the Materials Project"}, "ground_state": {"method": "r²SCAN", "program": "our DFT code", "energy_above_hull_meV_per_atom": 0, "magnetic_order": "none"}, "notes_on_the_results": {"notes": ["Charges from 0 to −2 were calculated, in a supercell of 84 atoms whose images lie 9.6 Å apart. There, at one mean-value k-point, away from Γ, VASP relaxed 37 defect structures with PBEsol, and then, with r²SCAN, the best at each charge that the defect held. A relaxation stops, often at its first step in the second functional, once it is predicted to gain under 4 meV more in the first or 8 meV in the second, and that gain is counted. One that runs out of steps may have up to 50 meV left. The size correction (after Kumagai and Oba) uses a static permittivity of 7.6 to 7.8 by axis. Each of two sites of Si had its own search through the charges. The numbers here are for the site Si2, on which the defect costs least in PBEsol at a charge of −2.", "VASP then relaxed the perfect cell and four of the defect's structures in HSE06, on the same lattice. The perfect cell's atoms moved by up to 0.01 Å, which gained 0.00 eV, and the defect's structures were given the same moves beforehand. The valence-band top is the perfect cell's highest level, moved by r²SCAN's step from its k-point to the true top, and the gap of 6.1 eV is HSE06's by our DFT code.", "With r²SCAN, VASP also relaxed the states that are stable or nearly so in a larger supercell, of 168 atoms whose images lie 13.4 Å apart, and corrected them likewise. That changed their energies by +0.01 eV at −1 and −0.02 eV at −2. HSE06 wasn't run in that cell, and its energies at those charges are given the same changes.", "As the Fermi level rises through the gap, the defect's charge goes from 0 to −1, then −2. (0/−1) isn't settled: at a charge of 0, a further hole may well be held like the one before it, but this method can't show by how much. (−1/−2) lies 1.52 eV above the valence-band top and 4.62 eV below the conduction-band bottom. It isn't known whether the defect can turn positive.", "Counting from the valence-band top, the study from r²SCAN's energies, in the same gap, has (0/−1) not settled; (−1/−2) at 1.91 eV. That study's energy at a charge of −1 isn't plain r²SCAN's, whose self-interaction tends to spread a carrier. The trapped hole's energy is taken from its orbital, as calculated in the same structure without that carrier.", "At a charge of −2, it has 4 N at 1.92 to 1.96 Å, where Si had 4 N at 1.73 Å. At a charge of −1, with one unpaired electron and 61% of the atoms' spin on one N, it has 4 N at 1.90 to 1.99 Å, where Si had 4 N at 1.73 Å.", "The defect's own relaxation in HSE06 gained 0.03 eV at −1 and 0.00 eV at −2. With self-interaction taken out, the study in r²SCAN traps a hole 1.91 eV from the valence-band top, at a charge of −1. Methods can differ by half an eV or more on such a carrier, even on one structure.", "At a charge of −1 the defect can capture an electron from the conduction-band bottom, which frees 4.62 eV. The atoms then move, by 1.1 amu^½ Å in mass-weighted distance, and give 0.87 eV to phonons, so the emission peaks at 3.75 eV. Of that relaxation, 0.24 eV is the correction for the cell's size, mostly for the ions' polarisation beyond it. The motion and its forces are only those within the cell. By the forces that set off that motion, the phonons' mean energy is 94 meV, and so the Huang–Rhys factor is 9.3. That makes the band 0.67 eV wide at half its height in the cold, and 0.69 eV at 300 K. The two states' parabolas cross 4.0 eV up, which is the classical barrier to capture without light. Any error in HSE06's gap passes into these energies. Stiff modes rule the phonons' mean energy, so the Huang–Rhys factor is a lower bound. In our one test, HSE06 put the emission of C in GaN 0.6 eV too low.", "The levels on the other site are only for information, and are from r²SCAN's energies in the first supercell, counted from HSE06's valence-band top. On Si1 it costs 0.04 eV more in mid-gap, and has (0/−1) unsettled at 1.16 eV; (−1/−2) at 1.87 eV.", "These further numbers aren't settled. A state at a charge of 0 isn't counted, since a carrier is held only weakly or loosely, and a distortion that wasn't calculated might trap it. If it is counted, then by HSE06's own states, at 0, −1 and −2, (0/−1) lies 0.75 eV above the valence-band top.", "HSE06 often makes so wide a gap too narrow, by a few tenths of an eV or, in the widest, by over 2 eV, so levels may lie further from one edge or both than is given, and one just inside the true gap may be missed.", "Another form of this crystal is 3 meV per atom lower, so this one may be unstable to a distortion that this supercell can't hold.", "The functionals r²SCAN and HSE06 agree that this defect can turn negative (an acceptor level), and that it is stable at a charge of 0, −1 and −2. A level counts here however deep it is, and needn't dope the crystal. Further charges may be stable in each. The one level that can be compared is (−1/−2): r²SCAN and HSE06 put it 31% and 25% of the way up their gaps, and differ by 6% of the gap. Levels that aren't settled in r²SCAN or HSE06 are left out of this comparison, and the functionals may differ more on those. These results aren't independent: the hybrid starts from r²SCAN's structures and spins and tries no other charge, and r²SCAN takes HSE06's band edges. The defect wasn't calculated in DD-RSH-CAM.", "Across a series of dopants on Si's site in this crystal, r²SCAN, HSE06 and DD-RSH-CAM mostly agree on the trend of the levels that all three give as values. Among 11 dopants, 38 pairs of those levels have the same charges and lie at least 5% of the gap apart in some functional, and all three put 37 of these pairs in the same order. That leaves out any level that one of them doesn't settle, on which they may agree less. On whether a dopant can turn positive, negative, both or neither anywhere in the gap, they agree for 6 of the 7 whose stable charges all three give."]}, "run_times": {"this_property": ["Our DFT code, r²SCAN single point (28 atoms, 36 k-points): 8 s on 4 vCPUs (AMD EPYC).", "Our DFT code, HSE06 single point with band energies (28 atoms, 24 k-points, bands at 1 k-point): 51 s on 16 vCPUs (AMD EPYC).", "Our DFT code, r²SCAN single point with band energies (28 atoms, 80 k-points, bands at 4 k-points): 10 s on 4 vCPUs (AMD EPYC).", "Our DFT code, r²SCAN DFPT Γ-point phonons, permittivity and Born charges with their ground state (28 atoms, 36 k-points, further k-points of its own for the field's response): 52 s on 16 vCPUs (AMD EPYC).", "pydefect, finite-size charge corrections, 34 runs: 2 to 6 s each on 4 vCPUs, summing to 1.8 min.", "Its runs, timed or not, include those on the perfect crystal, and the semilocal search for the defect's structures."]}}